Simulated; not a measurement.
{"formula": "Co3Ni2Pt4", "space_group": "C2/m", "property": "orbital make-up of the electronic states", "method": {"name": "r²SCAN, with Löwdin's projections of the states", "program": "our DFT code", "known_error": "In our tests on 61 crystals, our DFT code and VASP agreed within 0.05 eV on a centre and 1 point on a share nine times in ten, but another choice of orbitals often changes a share by 10 to 60% of itself, and typically moves a centre by 0.1 eV, or by 0.3 for an early metal's d and 0.7 for a metal's p."}, "notes": ["Our DFT code projects the states on free atoms' orbitals, made orthogonal by Löwdin's method, and our own script averages over energy, so counts and shares are approximate.", "A shell's centre is the mean energy of the middle 80% of its filled states, over all its element's atoms, and its marks are the means around their 10% and 90% points. Its count includes its share of the bonds, so a formally empty shell has one too.", "Energies are from the Fermi level, and states are counted down to −12 eV. A shell may have gaps between its marks, so its centre is a mean and needn't be a level. Weight in a distant band can pull a mark far out, and the centre too.", "Densities of states are of both spins, and are converged to about 5%, except beside narrow peaks and in dips. Those at the Fermi level are averaged over about 0.1 eV, so beside a steep edge they take in its tail.", "The rest of the states lies in shells that aren't named, such as most elements' outer s, or in no orbital, as between the atoms. Most metals' empty p shells aren't projected on, so their neighbours' counts and shares take in part of that weight.", "These states are calculated without spin–orbit coupling, which would split Pt 5d.", "The remaining notes are on the crystal's structure and ground state.", "r²SCAN puts the magnetic metals Cr, Fe and Co too low in energy beside many of their compounds, so one that has been made can seem unstable, most of all where that element is among its competing phases.", "r²SCAN can give a metal moments that are too large, or that the real one lacks, and can choose the wrong order."], "structure": {"cell": {"a": 8.142, "b": 3.797, "c": 7.867, "beta": 105.76}, "sites": [["Co", "2a", 0, 0, 0], ["Co", "4i", 0.3322, 0, 0.4491], ["Ni", "4i", 0.3285, 0, 0.7709], ["Pt", "4i", 0.0079, 0, 0.3338], ["Pt", "4i", 0.3327, 0, 0.112]], "relaxed_in": "r²SCAN", "starting_structure": "a calculated one from the Alexandria database"}, "values": {"filled_shells": {"Co 3d": {"electrons_per_atom": 7.6, "centre_eV": -2.83, "lower_mark_eV": -5.2, "upper_mark_eV": -0.7}, "Ni 3d": {"electrons_per_atom": 8.8, "centre_eV": -2.12, "lower_mark_eV": -4.4, "upper_mark_eV": -0.7}, "Pt 5d": {"electrons_per_atom": 9.0, "centre_eV": -3.86, "lower_mark_eV": -6.1, "upper_mark_eV": -1.1}}, "states_at_the_fermi_level_per_eV_per_atom": 0.69, "mean_states_per_eV_per_atom_in_ranges_from_the_fermi_level": {"−1.5 to 0 eV": 1.34, "−0.3 to 0 eV": 0.82, "0 to 0.3 eV": 0.78, "0 to 1.5 eV": 0.84}, "shares_at_the_fermi_level_percent": {"Co 3d": 39, "Ni 3d": 26, "Pt 5d": 24, "the rest": 11}, "states_at_the_fermi_level_per_eV_per_atom_of_its_element": {"Co 3d": 0.8, "Ni 3d": 0.81, "Pt 5d": 0.36}}, "ground_state": {"method": "r²SCAN", "program": "our DFT code", "energy_above_hull_meV_per_atom": 19, "magnetic_order": "ferromagnetic"}, "notes_on_the_results": {"notes": ["Within 1.5 eV of the Fermi level the density of states, per eV and atom and averaged over about 0.1 eV, is highest (2.00) at −1.40 eV. Within 1.5 eV of the Fermi level it is lowest (0.30) at the upper end of that range."]}, "run_times": {"this_property": ["Our DFT code, r²SCAN single point with density of states (9 atoms, 500 k-points, 3,249-point k-mesh for the density of states, spin-polarised): 2.1 min on 16 vCPUs (AMD EPYC)."]}}